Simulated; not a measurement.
{"material": "amorphous SiO₂/largely crystalline HfO₂ with an oxide layer of 50% Sr and 50% Zr, at 10.9×10¹⁴ cations/cm²", "family": "thinner and thicker dipole layers between amorphous silica and largely crystalline hafnia", "design": {"dopant": "Zr", "codopant": "Sr", "share": 50, "cations": 12}, "added_cations_1e14_per_cm2": {"Sr": 5.44, "Zr": 5.44}, "method": "Learned potentials made this structure. NEP89 quenched the two films, and PET-MAD relaxed them, and then, with every mass set to 25 u, melted the middle of the stack at 5000 K, held it at 3200 K for 4.5 ps, cooled it to 1400 K in 9 ps and then to 100 K, and relaxed it. r²SCAN at 500 eV (PAW, Γ point, dipole correction) then relaxed it for up to 12 steps, towards 0.12 eV/Å. Atoms tagged 0 stayed where the potentials put them, and those tagged 2 moved as one body. The undoped stacks' and crystalline oxides' values were calculated beforehand in the DFT code, with the same PAW files. A threshold shift is the vacuum step of a blank, which is the same stack with a layer of HfO₂, less this stack's. The blank's layer has as many cations as this one. What HSE06 adds to the blank is taken from a blank with eight. No cell was tested for whether bonds still join the silica to the hafnia.", "check_against_measurements": "At this dose the method failed its check. With La, Al and Y, mean shifts from the blank were 0.37 V off, where predicting no shift gives 0.29, though the three came out in the measured order. From the stack with no layer, which wasn't the check's zero, they were 0.20 V off. The measured values were interpolated or scaled from other doses, and the other elements and quantities are unchecked at this one. Measured with Sr alone, in other stacks: the most negative of five caps of unknown dose (Kirsch et al., Applied Physics Letters, 2008), whose shifts were 0.25 to 0.6 V in size (Sivasubramani et al., VLSI Symposium 2007). No measured shift was compared for Zr.", "limits": "There is no silicon channel, gate metal or fixed charge, and the layer was put at the interface by hand. The potentials have no explicit long-range electrostatics. PET-MAD's energies favour large dipoles more than r²SCAN's do, so it probably exaggerates differences between layers. The slab's free faces can set its gap. The melt's height is fixed by an assumed volume for each oxide, which the added thickness mostly repeats.", "note": "This is one small glass. Its step scatters from glass to glass by 0.6 to 1.2 V, depending on the layer, so only the mean of many is a prediction. A state's shares are as the DFT code divides it among the atoms, and another division would give other shares.", "zero_of_the_shifts": "The blank only adds HfO₂ to HfO₂, which should shift nothing, yet its vacuum step lies 0.41 ± 0.05 V from that of the stack with no layer, for an unknown cause. So the zero of these shifts is unsure by about that much, and those from the blank were mostly more negative than the measured ones.", "threshold_shift_of_all_cells_V": {"mean": -0.906, "standard_error": 0.074, "cells": 127, "mean_from_the_stack_with_no_layer": -0.501}, "r2SCAN": {"vacuum_step_hafnia_less_silica_eV": -1.252, "slab_gap_eV": 4.022, "highest_filled_state_shares": {"O": 0.95, "Si": 0.01, "Hf": 0.0, "Zr": 0.01, "Sr": 0.03}, "lowest_empty_state_shares": {"O": 0.39, "Si": 0.0, "Hf": 0.61, "Zr": 0.0, "Sr": 0.0}, "threshold_shift_V": -0.731, "largest_force_left_eV_per_angstrom": 0.113, "dopants": {"Sr": {"effective_coordination_number": 5.07, "oxygen_bond_angstrom": 2.515, "share_of_its_oxygens_on_Si": 0.56, "share_of_its_oxygens_on_Hf": 0.2}, "Zr": {"effective_coordination_number": 5.18, "oxygen_bond_angstrom": 2.083, "share_of_its_oxygens_on_Si": 0.27, "share_of_its_oxygens_on_Hf": 0.41}}, "Si_O_Si_bridges": 42, "oxygens_on_one_Si": 12, "O_O_bonds": 0}, "structure_from_the_learned_potentials": {"cell_angstrom": [10.5, 10.5, 30.0], "elements": "O Si O O O O O O O O O O O Si Si Si O O Si Si O O O O Si Si O Si Si O Si O Si O O O O Si O Si Si O O O Si O O O O O Si O O O O O O O Si O Si O Si O O Si Si Si Si O O O Hf O O Hf Hf O O O O O O O O O O O O Hf O O O Hf O Hf O O O O O O Hf O Hf O O Hf Hf Hf O O Hf O O O Hf Hf O O O O Hf O Hf Hf O Hf O Hf O Hf O O Hf Hf O O O Hf O O O Hf O O O Zr O O O O Sr Zr O O Zr O Sr O O O O Sr Sr O Zr O Zr Sr O O Sr Zr", "tags": "011001110001000011001101111100011001001110000010100101100001111000110011111211222221112122211112112122211122112122221122112121221122211222111212111111111111111111111111111111", "positions_angstrom": [[9.02, 7.674, 5.896], [8.019, 9.055, 12.07], [3.07, 7.212, 10.49], [6.569, 7.898, 8.506], [5.704, 0.952, 7.547], [8.597, 8.26, 13.341], [6.372, 8.84, 11.988], [2.589, 4.666, 9.21], [7.184, 9.766, 5.958], [5.627, 4.313, 5.33], [6.888, 3.154, 7.214], [1.334, 3.541, 11.195], [9.786, 10.264, 5.855], [10.114, 6.482, 6.234], [3.222, 9.884, 6.176], [6.782, 3.162, 5.586], [0.778, 9.825, 13.776], [0.81, 7.209, 13.181], [4.653, 4.762, 6.595], [9.652, 3.538, 5.87], [5.582, 5.658, 10.081], [7.372, 2.444, 17.54], [3.261, 10.345, 7.728], [5.859, 2.92, 9.571], [0.228, 5.829, 13.82], [2.199, 6.22, 9.561], [1.919, 9.737, 9.911], [1.711, 8.503, 13.565], [9.175, 4.836, 8.492], [6.327, 1.685, 5.096], [5.993, 0.391, 6.024], [6.792, 10.226, 9.803], [2.989, 8.811, 10.741], [0.166, 2.249, 5.729], [3.303, 5.57, 6.171], [10.019, 5.034, 12.484], [5.41, 5.811, 7.561], [2.508, 6.942, 6.588], [5.903, 7.421, 14.931], [5.521, 4.105, 10.703], [7.668, 8.973, 9.203], [2.224, 7.022, 8.18], [3.272, 8.268, 6.096], [9.987, 6.098, 7.826], [8.67, 9.215, 6.386], [1.891, 0.118, 5.555], [8.478, 8.501, 10.562], [4.352, 3.371, 7.432], [5.058, 2.436, 15.139], [10.084, 5.055, 5.424], [0.534, 0.724, 6.258], [9.636, 4.249, 9.928], [1.067, 7.062, 5.876], [2.568, 1.855, 9.489], [6.429, 4.096, 12.007], [8.748, 9.251, 8.008], [8.274, 3.358, 5.014], [9.363, 3.619, 7.454], [5.638, 2.512, 8.021], [3.962, 3.629, 11.081], [3.807, 1.79, 16.038], [4.412, 9.398, 10.305], [0.184, 4.746, 11.037], [4.597, 10.316, 5.456], [0.81, 0.624, 7.888], [6.348, 6.304, 8.761], [2.65, 3.341, 10.177], [5.694, 10.05, 11.03], [2.168, 0.381, 8.777], [7.698, 5.417, 8.756], [7.552, 3.496, 15.161], [0.828, 6.088, 10.416], [0.394, 7.309, 19.414], [9.975, 1.265, 17.74], [7.328, 8.917, 21.272], [2.049, 0.67, 24.553], [1.993, 10.137, 20.773], [2.16, 6.169, 19.243], [3.798, 7.068, 24.985], [3.798, 9.876, 24.925], [7.296, 9.877, 24.933], [7.3, 1.819, 24.983], [3.798, 4.626, 24.93], [5.504, 8.806, 19.462], [7.28, 3.465, 21.318], [3.863, 6.02, 21.043], [9.038, 4.673, 22.977], [2.733, 8.973, 12.33], [9.047, 7.394, 23.169], [9.047, 0.672, 24.555], [5.547, 9.921, 22.972], [3.703, 8.76, 21.283], [0.332, 8.742, 21.322], [5.34, 10.075, 20.918], [0.389, 3.483, 21.286], [2.048, 5.92, 24.557], [9.282, 8.74, 19.271], [5.634, 6.366, 19.179], [9.037, 9.921, 22.971], [8.146, 0.543, 19.566], [7.296, 4.628, 24.939], [5.547, 4.672, 22.976], [5.549, 0.671, 24.557], [2.411, 2.534, 15.762], [5.581, 4.961, 20.814], [1.979, 8.739, 19.291], [3.798, 1.816, 24.983], [0.299, 3.257, 23.457], [0.404, 2.225, 19.337], [2.085, 4.834, 20.82], [2.046, 4.668, 22.975], [9.12, 3.345, 19.471], [3.8, 8.506, 23.454], [2.049, 2.142, 23.166], [5.548, 7.393, 23.172], [2.046, 9.917, 22.97], [3.793, 7.48, 19.515], [9.086, 4.842, 20.839], [0.296, 9.876, 24.923], [0.299, 7.068, 24.983], [3.654, 0.768, 21.099], [0.298, 5.987, 20.965], [0.299, 8.505, 23.453], [0.205, 0.792, 20.774], [7.298, 3.262, 23.46], [9.176, 9.953, 20.894], [7.3, 7.07, 24.986], [3.799, 3.257, 23.457], [2.143, 0.987, 19.131], [7.255, 2.39, 19.514], [0.3, 1.817, 24.982], [9.047, 5.923, 24.56], [5.55, 2.144, 23.171], [7.34, 6.046, 21.063], [7.274, 7.553, 19.585], [5.549, 5.922, 24.561], [9.048, 2.145, 23.169], [0.297, 4.627, 24.928], [5.305, 0.681, 12.057], [3.816, 2.219, 19.556], [3.796, 3.488, 21.235], [2.048, 7.391, 23.168], [2.037, 3.519, 19.197], [7.298, 8.511, 23.457], [7.203, 5.47, 16.884], [8.963, 6.171, 19.132], [1.313, 4.845, 14.42], [9.381, 10.085, 14.387], [4.322, 2.311, 17.531], [9.945, 9.286, 16.252], [3.756, 0.208, 15.851], [4.635, 5.122, 16.484], [2.013, 9.318, 16.812], [8.996, 2.431, 16.166], [7.367, 8.187, 17.592], [3.895, 7.685, 17.512], [9.22, 5.825, 16.906], [0.356, 6.899, 17.447], [4.732, 9.345, 14.114], [2.666, 8.221, 14.791], [5.642, 1.178, 19.785], [7.952, 0.371, 15.815], [10.054, 4.048, 16.874], [6.811, 2.078, 13.273], [7.349, 5.992, 13.579], [9.486, 6.08, 14.857], [5.615, 6.899, 16.753], [9.825, 1.631, 14.502], [5.976, 3.643, 16.575], [1.412, 2.535, 13.679], [8.348, 0.086, 12.528], [5.598, 3.688, 19.245], [2.2, 4.89, 16.748], [8.6, 9.947, 17.492]]}, "structure_after_r2SCAN": {"cell_angstrom": [10.5, 10.5, 30.0], "elements": "O Si O O O O O O O O O O O Si Si Si O O Si Si O O O O Si Si O Si Si O Si O Si O O O O Si O Si Si O O O Si O O O O O Si O O O O O O O Si O Si O Si O O Si Si Si Si O O O Hf O O Hf Hf O O O O O O O O O O O O Hf O O O Hf O Hf O O O O O O Hf O Hf O O Hf Hf Hf O O Hf O O O Hf Hf O O O O Hf O Hf Hf O Hf O Hf O Hf O O Hf Hf O O O Hf O O O Hf O O O Zr O O O O Sr Zr O O Zr O Sr O O O O Sr Sr O Zr O Zr Sr O O Sr Zr", "tags": "011001110001000011001101111100011001001110000010100101100001111000110011111211222221112122211112112122211122112122221122112121221122211222111212111111111111111111111111111111", "positions_angstrom": [[9.02, 7.674, 5.896], [8.129, 8.886, 11.997], [3.137, 7.174, 10.446], [6.569, 7.898, 8.506], [5.704, 0.952, 7.547], [8.741, 8.05, 13.222], [6.472, 8.738, 11.921], [2.659, 4.652, 9.177], [7.184, 9.766, 5.958], [5.627, 4.313, 5.33], [6.888, 3.154, 7.214], [1.373, 3.483, 11.119], [9.786, 10.264, 5.855], [10.114, 6.482, 6.234], [3.222, 9.884, 6.176], [6.782, 3.162, 5.586], [1.044, 9.61, 13.735], [1.038, 7.028, 13.062], [4.653, 4.762, 6.595], [9.652, 3.538, 5.87], [5.6, 5.632, 10.083], [7.711, 2.054, 17.387], [3.261, 10.345, 7.728], [5.871, 2.898, 9.565], [0.458, 5.658, 13.726], [2.244, 6.193, 9.542], [1.994, 9.737, 9.933], [1.96, 8.295, 13.496], [9.175, 4.836, 8.492], [6.327, 1.685, 5.096], [5.993, 0.391, 6.024], [6.895, 10.208, 9.807], [3.103, 8.777, 10.69], [0.166, 2.249, 5.729], [3.303, 5.57, 6.171], [10.096, 4.943, 12.444], [5.41, 5.811, 7.561], [2.508, 6.942, 6.588], [6.199, 7.134, 14.841], [5.557, 4.08, 10.701], [7.698, 8.927, 9.19], [2.224, 7.022, 8.18], [3.272, 8.268, 6.096], [9.987, 6.098, 7.826], [8.67, 9.215, 6.386], [1.891, 0.118, 5.555], [8.538, 8.357, 10.478], [4.352, 3.371, 7.432], [5.377, 2.147, 15.012], [10.084, 5.055, 5.424], [0.534, 0.724, 6.258], [9.633, 4.225, 9.916], [1.067, 7.062, 5.876], [2.62, 1.842, 9.457], [6.511, 4.013, 11.966], [8.748, 9.251, 8.008], [8.274, 3.358, 5.014], [9.363, 3.619, 7.454], [5.638, 2.512, 8.021], [3.996, 3.606, 11.08], [4.098, 1.537, 15.88], [4.518, 9.351, 10.219], [0.234, 4.683, 10.986], [4.597, 10.316, 5.456], [0.81, 0.624, 7.888], [6.348, 6.304, 8.761], [2.707, 3.328, 10.139], [5.782, 9.974, 11.003], [2.168, 0.381, 8.777], [7.698, 5.417, 8.756], [7.876, 3.196, 15.045], [0.871, 6.03, 10.375], [0.779, 6.939, 19.291], [10.329, 0.921, 17.592], [7.721, 8.511, 21.109], [2.445, 0.263, 24.385], [2.374, 9.756, 20.62], [2.536, 5.799, 19.102], [4.194, 6.662, 24.817], [4.194, 9.469, 24.758], [7.693, 9.471, 24.765], [7.696, 1.412, 24.816], [4.195, 4.219, 24.763], [5.893, 8.451, 19.283], [7.668, 3.073, 21.156], [4.235, 5.631, 20.899], [9.435, 4.266, 22.809], [2.959, 8.867, 12.293], [9.444, 6.987, 23.002], [9.444, 0.265, 24.388], [5.943, 9.514, 22.804], [4.109, 8.376, 21.123], [0.715, 8.336, 21.164], [5.738, 9.7, 20.748], [0.775, 3.073, 21.12], [2.445, 5.514, 24.39], [9.695, 8.404, 19.093], [5.993, 6.005, 19.049], [9.434, 9.514, 22.804], [8.5, 0.177, 19.464], [7.693, 4.222, 24.771], [5.944, 4.266, 22.808], [5.946, 0.264, 24.389], [2.743, 2.356, 15.613], [5.953, 4.574, 20.654], [2.356, 8.365, 19.154], [4.194, 1.41, 24.815], [0.696, 2.85, 23.29], [0.785, 1.846, 19.19], [2.466, 4.442, 20.657], [2.442, 4.261, 22.807], [9.501, 2.985, 19.299], [4.197, 8.099, 23.287], [2.446, 1.735, 22.998], [5.945, 6.987, 23.004], [2.442, 9.51, 22.802], [4.163, 7.107, 19.377], [9.461, 4.456, 20.683], [0.692, 9.469, 24.755], [0.696, 6.662, 24.815], [4.036, 0.374, 20.929], [0.68, 5.581, 20.82], [0.695, 8.099, 23.286], [0.589, 0.396, 20.608], [7.695, 2.855, 23.292], [9.566, 9.567, 20.733], [7.696, 6.663, 24.818], [4.196, 2.85, 23.289], [2.515, 0.6, 18.969], [7.629, 2.018, 19.351], [0.696, 1.41, 24.814], [9.443, 5.516, 24.393], [5.947, 1.737, 23.004], [7.714, 5.656, 20.915], [7.64, 7.168, 19.444], [5.946, 5.515, 24.393], [9.445, 1.738, 23.001], [0.694, 4.22, 24.761], [5.394, 0.579, 12.051], [4.181, 1.83, 19.393], [4.2, 3.098, 21.065], [2.445, 6.984, 23.0], [2.41, 3.142, 19.042], [7.694, 8.104, 23.29], [7.527, 5.119, 16.805], [9.345, 5.826, 19.015], [1.562, 4.637, 14.218], [9.621, 9.823, 14.261], [4.658, 1.968, 17.383], [10.253, 8.953, 16.094], [3.952, -0.036, 15.674], [4.976, 4.8, 16.329], [2.306, 9.017, 16.712], [9.326, 2.141, 16.043], [7.766, 7.79, 17.457], [4.234, 7.347, 17.38], [9.534, 5.551, 16.811], [0.725, 6.569, 17.319], [4.997, 9.057, 14.063], [2.923, 7.911, 14.69], [6.011, 0.825, 19.639], [8.258, 0.034, 15.7], [10.37, 3.777, 16.699], [7.044, 1.928, 13.111], [7.624, 5.716, 13.517], [9.77, 5.92, 14.807], [5.955, 6.565, 16.649], [10.122, 1.355, 14.382], [6.302, 3.314, 16.484], [1.706, 2.301, 13.552], [8.519, -0.102, 12.453], [5.999, 3.335, 19.05], [2.522, 4.681, 16.555], [8.949, 9.594, 17.352]]}, "run_times": ["melt and quench of 2 cells with the learned potential PET-MAD, 64 runs (174 atoms): 2,868 to 5,263 s each on 4 vCPUs (AMD EPYC, Intel Xeon).", "r²SCAN relaxation, 127 runs (174 atoms): 126 to 1,047 s each on 16 vCPUs (AMD EPYC, Intel Xeon).", "HSE06 single point, 4 runs (174 atoms): 421 to 773 s each on 16 vCPUs (AMD EPYC)."]}